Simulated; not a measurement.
{"formula": "SrAgZn2Al", "space_group": "Imm2", "property": "plasma frequency and Fermi velocity", "method": {"name": "r²SCAN", "program": "The DFT code and BoltzTraP2 26.3.1", "known_error": "In our tests on 28 metals, its plasma frequencies missed the measured ones by 13% in the median and were mostly too high, most of all in the magnets Fe and FeSn, at 1.7 and 2.6 times the measured."}, "notes": ["BoltzTraP2 interpolated the bands from 2236 irreducible k-points. The sums over the Fermi surface are at 300 K, without spin–orbit coupling. The plasma frequency is Drude's, unscreened. All electrons are taken to have one mean free path λ, which isn't calculated. Correlations that make electrons heavier are left out."], "values": {"plasma_frequency_eV": 5.76, "rms_fermi_velocity_1e5_m_per_s": 7.43, "resistivity_times_mean_free_path_1e-16_ohm_m2": 11.8, "lowest_plasma_frequency_eV": 5.1, "highest_plasma_frequency_eV": 6.16, "resistivity_times_mean_free_path_along_best_axis_1e-16_ohm_m2": 10.3, "resistivity_times_mean_free_path_along_worst_axis_1e-16_ohm_m2": 16.6}, "structure": {"cell": {"a": 4.355, "b": 4.351, "c": 11.143}, "sites": [["Sr", "2a", 0, 0, 0], ["Ag", "2a", 0, 0, 0.3797], ["Zn", "2a", 0, 0, 0.6202], ["Zn", "2b", 0, 0.5, 0.2413], ["Al", "2b", 0, 0.5, 0.7465]], "relaxed_in": "r²SCAN", "starting_structure": "a calculated one from the Alexandria database"}, "ground_state": {"method": "r²SCAN", "program": "dft", "energy_above_hull_meV_per_atom": 50, "magnetic_order": "none"}, "notes_on_the_results": {"notes": ["The plasma frequency is 6.16 eV along a, 5.97 along b and 5.10 along c, with a root mean square of 5.76. On their own k-mesh, these sums have 0.49 states per eV and atom at the Fermi level.", "The resistivity times λ is 10.3 × 10⁻¹⁶ Ω m² along a, 10.4 along b and 16.6 along c, with a harmonic mean of 11.8."]}, "run_times": {"this_property": ["r²SCAN single point with band energies, 5 runs (5 atoms, 400 k-points): from 24 s (bands at 152 k-points) to 35 s (bands at 320 k-points) on 4 vCPUs (AMD EPYC), summing to 2.5 min.", "r²SCAN single point with band energies, 2 runs (5 atoms, 400 k-points): 16 s (bands at 787 k-points) and 22 s (bands at 2,236 k-points) on 16 vCPUs (AMD EPYC).", "BoltzTraP2, band interpolation and Boltzmann transport, 4 runs (5 atoms, 4 bands): from 8 s (152 irreducible k-points) to 34 s (2,236 irreducible k-points) on 4 vCPUs (AMD EPYC), summing to 60 s.", "Together these used 24 vCPU-minutes."]}}